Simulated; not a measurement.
{"material": "amorphous SiZnO₃ on InGaAs₂", "family": "amorphous insulators on silicon, germanium and other cubic channels", "design": {"channel": "InGaAs2", "host": "Si", "guest": "Zn", "share": 0.5, "nitrogen": 0}, "what": "one periodic stack of amorphous SiZnO₃ and InGaAs₂(001), with two interfaces", "formula": "Ga24In24Zn34As40O114Si34", "method": "A stack is periodic, with two abrupt interfaces on InGaAs₂(001), and has no native oxide, interlayer, hydrogen or fixed charge. Both of the channel's faces end in Ga and In. The insulator has just enough extra anions to take the electrons of the faces' cut bonds. The channel is an unstrained, ordered cell of eight atoms, and not a random alloy. The insulator was melted and quenched between the faces by the learned potential PET-MAD, with every mass set to 25 u, under restraints that keep the channel whole, its back bonds free of anions, the anions apart and the film unpolarised. Then r²SCAN relaxed it for up to about eight steps at one k-point, with the channel's inner planes held, and lined up the two sides by the potentials at their atoms. The insulator's edges are medians over 6 cells of the glass alone, which PET-MAD quenched and r²SCAN relaxed. They are from PBE0 with 1/ε∞ of exact exchange, in one snapshot of PET-MAD's zero-point and 300 K vibrations. The channel's edges are HSE06's at r²SCAN's lattice, with the valence edge raised as spin–orbit coupling raises r²SCAN's. The code is our DFT code, but for the channel's lattice and spin–orbit shift and the glass's ε∞, which are VASP's.", "check_against_measurements": {"summary": "This method failed its check, against internal photoemission from one group on 12 channels and photoemission from seven groups on silicon. Between channels, a change in the insulator's conduction edge over the channel's valence edge was 0.68 eV off (root mean square), where 0.5 was allowed and predicting no change gives 0.70. A change of insulator was 0.69 eV off for electrons, against 0.64, and 0.87 for holes, against 0.92. Without silica, both were about twice as far off as predicting no change. Against internal photoemission, the conduction edges of insulators other than silica lay 0.5 eV too low on silicon, on average, and 0.5 eV too high on germanium. Barriers for holes were 0.7 eV too high on average, and Al₂O₃'s and HfO₂'s on silicon 0.9 to 2.3 eV too high. Nine of the alloy channels weren't compared, SiGe among them. The channel's gap, which the barrier for electrons subtracts, is unchecked, as are the density, the permittivity and the bonds.", "properties": {}}, "caveats": ["The potential feels no long-range field, and it sets where the ions near the interface end up, and so the interface's dipole. Melting eight pairs again in r²SCAN moved their mean barriers by up to 0.7 eV, and the standard errors leave that out.", "A stack has a gap if r²SCAN gives it over 0.3 eV at its one k-point. The others are averaged in, and the mean is unsound if they are the majority.", "By our own rule, a cell is partly crystallised if its cations' strongest Bragg peak is over half a perfect crystal's. Glassy ones have 0.15 to 0.4 of it, and some lie between.", "The hybrid's gaps of these glasses can miss those of real films by about 2 eV either way. Silica's is 9.9 eV against a measured 8.9 (Afanas'ev and Stesmans, 2000)."], "this_stack": {"electron_barrier_ev": 2.252, "hole_barrier_ev": 3.634, "r2scan_gap_at_one_k_point_ev": 1.279}, "mean_of_all_stacks": {"electron_barrier_ev": 2.108, "hole_barrier_ev": 3.777, "percent_with_a_gap": 100.0}, "partly_crystallised": false, "strongest_bragg_peak_of_the_cations": 0.299, "mean_atom_of_the_channel_faces": {"bonds_to_insulator_anions": 2.062, "bonds_to_insulator_cations": 0.125, "bonds_along_the_face": 0.0, "share_with_under_four_bonds": 0.0}, "largest_force_left_ev_angstrom": 0.095, "quench_ps": 14.7, "structure_from_learned_potential": {"lattice_angstrom": [[11.782, 0.0, 0.0], [0.0, 11.782, 0.0], [0.0, 0.0, 34.752]], "sites_fractional": [["Ga", 0.0091, 0.0222, 0.4207], ["In", 0.2295, 0.2383, 0.4176], ["Ga", 0.9974, 0.5036, 0.427], ["In", 0.2689, 0.7845, 0.4158], ["Ga", 0.4963, 0.991, 0.4147], ["In", 0.7101, 0.205, 0.4348], ["Ga", 0.4961, 0.5213, 0.4229], ["In", 0.7087, 0.7112, 0.4232], ["As", 0.1038, 0.3782, 0.3814], ["As", 0.3845, 0.1286, 0.3781], ["As", 0.1025, 0.8772, 0.3791], ["As", 0.3809, 0.6309, 0.3778], ["As", 0.6084, 0.3659, 0.3892], ["As", 0.8738, 0.1354, 0.3832], ["As", 0.6169, 0.8639, 0.3775], ["As", 0.8771, 0.6215, 0.3838], ["Ga", 0.9936, 0.2489, 0.339], ["In", 0.2466, 0.9985, 0.3384], ["Ga", 0.9932, 0.746, 0.3392], ["In", 0.2456, 0.4975, 0.3392], ["Ga", 0.5015, 0.2527, 0.339], ["In", 0.7535, 0.0003, 0.3394], ["Ga", 0.4989, 0.7484, 0.3361], ["In", 0.7456, 0.4908, 0.3417], ["As", 0.1151, 0.125, 0.2966], ["As", 0.385, 0.375, 0.2966], ["As", 0.1151, 0.625, 0.2966], ["As", 0.385, 0.875, 0.2966], ["As", 0.6151, 0.125, 0.2966], ["As", 0.885, 0.375, 0.2966], ["As", 0.6151, 0.625, 0.2966], ["As", 0.885, 0.875, 0.2966], ["Ga", 0.0, 0.0, 0.2543], ["In", 0.25, 0.25, 0.2543], ["Ga", 0.0, 0.5, 0.2543], ["In", 0.25, 0.75, 0.2543], ["Ga", 0.5, 0.0, 0.2543], ["In", 0.75, 0.25, 0.2543], ["Ga", 0.5, 0.5, 0.2543], ["In", 0.75, 0.75, 0.2543], ["As", 0.1151, 0.375, 0.2119], ["As", 0.385, 0.125, 0.2119], ["As", 0.1151, 0.875, 0.2119], ["As", 0.385, 0.625, 0.2119], ["As", 0.6151, 0.375, 0.2119], ["As", 0.885, 0.125, 0.2119], ["As", 0.6151, 0.875, 0.2119], ["As", 0.885, 0.625, 0.2119], ["Ga", 0.0, 0.25, 0.1695], ["In", 0.25, 0.0, 0.1695], ["Ga", 0.0, 0.75, 0.1695], ["In", 0.25, 0.5, 0.1695], ["Ga", 0.5, 0.25, 0.1695], ["In", 0.75, 0.0, 0.1695], ["Ga", 0.5, 0.75, 0.1695], ["In", 0.75, 0.5, 0.1695], ["As", 0.1151, 0.125, 0.1271], ["As", 0.385, 0.375, 0.1271], ["As", 0.1151, 0.625, 0.1271], ["As", 0.385, 0.875, 0.1271], ["As", 0.6151, 0.125, 0.1271], ["As", 0.885, 0.375, 0.1271], ["As", 0.6151, 0.625, 0.1271], ["As", 0.885, 0.875, 0.1271], ["Ga", 0.0014, 0.0047, 0.0831], ["In", 0.2465, 0.2515, 0.0861], ["Ga", 0.0067, 0.4952, 0.0866], ["In", 0.2564, 0.7472, 0.0824], ["Ga", 0.4991, 0.0, 0.0864], ["In", 0.7526, 0.2486, 0.0851], ["Ga", 0.5012, 0.507, 0.0829], ["In", 0.7506, 0.746, 0.0863], ["As", 0.1166, 0.3701, 0.0408], ["As", 0.3841, 0.1303, 0.0456], ["As", 0.1346, 0.8959, 0.0408], ["As", 0.3993, 0.6349, 0.0371], ["As", 0.6345, 0.3879, 0.043], ["As", 0.8843, 0.129, 0.0399], ["As", 0.6096, 0.8682, 0.0466], ["As", 0.8906, 0.6183, 0.048], ["Ga", 0.998, 0.2547, 0.9952], ["In", 0.2858, 0.0114, 0.9902], ["Ga", 0.0169, 0.7472, 0.0146], ["In", 0.2567, 0.5017, 0.0036], ["Ga", 0.5057, 0.2631, 0.0094], ["In", 0.7247, 0.0084, 0.0051], ["Ga", 0.5024, 0.8039, 0.9863], ["In", 0.8069, 0.4676, 0.9997], ["O", 0.3752, 0.2254, 0.5653], ["O", 0.2039, 0.7852, 0.4707], ["O", 0.7536, 0.003, 0.8615], ["O", 0.5721, 0.0663, 0.5493], ["O", 0.853, 0.7034, 0.83], ["Zn", 0.48, 0.6033, 0.5002], ["O", 0.767, 0.5942, 0.9612], ["O", 0.1095, 0.6336, 0.9921], ["Si", 0.4532, 0.2407, 0.7491], ["O", 0.0261, 0.9003, 0.6442], ["O", 0.6691, 0.8794, 0.5749], ["O", 0.9433, 0.9959, 0.4672], ["O", 0.208, 0.8239, 0.5614], ["O", 0.8441, 0.7728, 0.5436], ["O", 0.3438, 0.7482, 0.8308], ["O", 0.5969, 0.1481, 0.9874], ["Si", 0.0378, 0.1154, 0.9232], ["O", 0.8918, 0.4184, 0.5397], ["Zn", 0.8554, 0.3398, 0.6837], ["O", 0.1946, 0.1613, 0.7422], ["O", 0.8133, 0.9789, 0.9539], ["Zn", 0.7817, 0.0934, 0.9105], ["Si", 0.9116, 0.0928, 0.579], ["O", 0.1509, 0.7061, 0.8014], ["Zn", 0.5834, 0.3812, 0.7082], ["Zn", 0.7688, 0.5026, 0.7551], ["O", 0.5412, 0.9314, 0.6684], ["O", 0.8259, 0.0502, 0.7672], ["O", 0.1592, 0.6348, 0.523], ["Si", 0.2957, 0.7952, 0.9259], ["O", 0.9397, 0.4836, 0.7467], ["O", 0.2807, 0.6269, 0.5871], ["Zn", 0.4475, 0.1485, 0.5237], ["Si", 0.2593, 0.6431, 0.8212], ["O", 0.5184, 0.1698, 0.6235], ["O", 0.7361, 0.2599, 0.8356], ["O", 0.2342, 0.5826, 0.8643], ["Si", 0.1087, 0.7661, 0.7615], ["O", 0.5923, 0.4819, 0.9396], ["Si", 0.1914, 0.2466, 0.8748], ["O", 0.6177, 0.0859, 0.9179], ["Si", 0.7929, 0.8932, 0.5564], ["O", 0.8667, 0.4286, 0.8688], ["Si", 0.5539, 0.9305, 0.5557], ["O", 0.5691, 0.701, 0.9561], ["Zn", 0.7831, 0.5739, 0.8546], ["O", 0.174, 0.8765, 0.7471], ["O", 0.5804, 0.6252, 0.4513], ["Zn", 0.3547, 0.4232, 0.6663], ["O", 0.2362, 0.0103, 0.6095], ["Si", 0.3049, 0.5641, 0.9033], ["Si", 0.1139, 0.6856, 0.4818], ["O", 0.7837, 0.9796, 0.5187], ["O", 0.9072, 0.0654, 0.6774], ["O", 0.118, 0.3597, 0.7636], ["Zn", 0.941, 0.6254, 0.7167], ["O", 0.5272, 0.2917, 0.9077], ["O", 0.769, 0.7965, 0.4719], ["Si", 0.1116, 0.6313, 0.9452], ["O", 0.8041, 0.1751, 0.4828], ["O", 0.6004, 0.7187, 0.6877], ["Zn", 0.2225, 0.0052, 0.7211], ["O", 0.2751, 0.7878, 0.6424], ["O", 0.5452, 0.8757, 0.5126], ["Zn", 0.3086, 0.3902, 0.8123], ["O", 0.0892, 0.1665, 0.9641], ["Si", 0.6482, 0.8509, 0.6818], ["O", 0.4519, 0.347, 0.8385], ["O", 0.0255, 0.9778, 0.9308], ["O", 0.132, 0.084, 0.6708], ["O", 0.3035, 0.5412, 0.7952], ["Zn", 0.3882, 0.8562, 0.4924], ["O", 0.0116, 0.109, 0.6104], ["O", 0.1094, 0.5902, 0.4484], ["O", 0.5025, 0.1367, 0.8514], ["O", 0.75, 0.8543, 0.6527], ["O", 0.9214, 0.3683, 0.9683], ["Zn", 0.1829, 0.5424, 0.7079], ["O", 0.4497, 0.6648, 0.6356], ["O", 0.34, 0.3237, 0.7573], ["Si", 0.9175, 0.8977, 0.9406], ["O", 0.0026, 0.5807, 0.924], ["O", 0.4335, 0.3804, 0.6198], ["O", 0.2614, 0.5641, 0.6599], ["O", 0.9053, 0.647, 0.6647], ["O", 0.3363, 0.0263, 0.6782], ["Si", 0.5343, 0.0665, 0.9542], ["O", 0.4026, 0.4949, 0.4644], ["Si", 0.8566, 0.7247, 0.4996], ["Si", 0.6088, 0.3776, 0.5241], ["O", 0.7651, 0.8525, 0.7915], ["Zn", 0.5851, 0.9988, 0.874], ["Zn", 0.8045, 0.8498, 0.8557], ["O", 0.7345, 0.4312, 0.7076], ["O", 0.5268, 0.2857, 0.5027], ["O", 0.9743, 0.7971, 0.7705], ["O", 0.3672, 0.6816, 0.9153], ["Si", 0.4854, 0.3984, 0.9332], ["Zn", 0.5986, 0.3455, 0.8154], ["Zn", 0.4155, 0.8772, 0.6383], ["Zn", 0.2338, 0.0724, 0.479], ["O", 0.3739, 0.7136, 0.5228], ["O", 0.3087, 0.9769, 0.8198], ["O", 0.926, 0.3251, 0.801], ["O", 0.2172, 0.5375, 0.9401], ["Si", 0.0124, 0.0388, 0.6509], ["O", 0.2206, 0.3783, 0.6991], ["O", 0.7392, 0.4616, 0.8099], ["Zn", 0.1523, 0.859, 0.6126], ["O", 0.4303, 0.3602, 0.9744], ["Zn", 0.9027, 0.1148, 0.7271], ["Zn", 0.8965, 0.8033, 0.6526], ["O", 0.1291, 0.1284, 0.8883], ["O", 0.1631, 0.7531, 0.9307], ["Zn", 0.6657, 0.9338, 0.4793], ["O", 0.8812, 0.8215, 0.9034], ["Si", 0.8537, 0.7465, 0.7854], ["O", 0.847, 0.3928, 0.6341], ["Si", 0.8259, 0.3638, 0.8302], ["Si", 0.8772, 0.0713, 0.4981], ["Si", 0.2144, 0.2975, 0.7375], ["O", 0.8068, 0.1763, 0.5878], ["O", 0.4, 0.0843, 0.9513], ["O", 0.4467, 0.904, 0.5835], ["O", 0.2137, 0.2515, 0.8276], ["Si", 0.2529, 0.0882, 0.6468], ["O", 0.9399, 0.7971, 0.9717], ["O", 0.3472, 0.843, 0.9672], ["Zn", 0.5571, 0.4642, 0.5942], ["O", 0.3407, 0.015, 0.5124], ["O", 0.4948, 0.8963, 0.8476], ["Zn", 0.258, 0.1192, 0.7978], ["O", 0.6388, 0.5572, 0.6326], ["Zn", 0.3021, 0.9665, 0.5621], ["O", 0.7114, 0.4021, 0.4942], ["O", 0.9183, 0.1757, 0.913], ["O", 0.4927, 0.5098, 0.6894], ["O", 0.6086, 0.0541, 0.4465], ["Zn", 0.7973, 0.5419, 0.6467], ["Si", 0.841, 0.4557, 0.4994], ["Si", 0.4092, 0.2467, 0.6085], ["O", 0.6501, 0.3343, 0.5674], ["Si", 0.2566, 0.6998, 0.5477], ["O", 0.8764, 0.9589, 0.5853], ["O", 0.6272, 0.0269, 0.787], ["Si", 0.4484, 0.2466, 0.8717], ["O", 0.987, 0.7392, 0.4869], ["Zn", 0.8689, 0.6734, 0.9266], ["Zn", 0.6424, 0.1702, 0.585], ["O", 0.3048, 0.8843, 0.891], ["O", 0.4124, 0.1233, 0.7676], ["O", 0.1225, 0.3517, 0.8919], ["O", 0.1406, 0.0924, 0.4366], ["O", 0.8195, 0.5941, 0.4976], ["O", 0.6986, 0.6427, 0.8946], ["O", 0.3013, 0.2134, 0.6376], ["Zn", 0.7457, 0.1077, 0.8184], ["Zn", 0.4957, 0.0932, 0.6735], ["O", 0.1016, 0.6647, 0.7282], ["O", 0.4825, 0.2355, 0.703], ["O", 0.9389, 0.2726, 0.726], ["O", 0.5672, 0.939, 0.9685], ["O", 0.8083, 0.6624, 0.7526], ["O", 0.29, 0.231, 0.4736], ["Si", 0.3582, 0.8765, 0.8471], ["Si", 0.3111, 0.6588, 0.6312], ["Zn", 0.4765, 0.0293, 0.8073], ["Si", 0.7222, 0.9569, 0.7641], ["Zn", 0.8312, 0.3447, 0.5819], ["Si", 0.6482, 0.6082, 0.9366], ["O", 0.3896, 0.9007, 0.4389], ["O", 0.5623, 0.3137, 0.7634], ["O", 0.6859, 0.9055, 0.7235], ["O", 0.9134, 0.4235, 0.4612], ["O", 0.3943, 0.4643, 0.9062], ["Si", 0.5486, 0.6119, 0.6635], ["O", 0.5428, 0.4949, 0.5376], ["Zn", 0.9794, 0.3966, 0.9117], ["O", 0.9574, 0.1065, 0.535], ["Si", 0.9814, 0.3609, 0.7596], ["Zn", 0.3849, 0.3506, 0.4826], ["O", 0.3228, 0.2369, 0.89]]}, "structure_after_r2scan": {"lattice_angstrom": [[11.782, 0.0, 0.0], [0.0, 11.782, 0.0], [0.0, 0.0, 34.752]], "sites_fractional": [["Ga", 0.0039, 0.027, 0.421], ["In", 0.231, 0.2369, 0.4175], ["Ga", 0.9957, 0.5025, 0.4272], ["In", 0.2637, 0.7835, 0.4155], ["Ga", 0.4918, 0.9897, 0.4153], ["In", 0.7015, 0.2076, 0.4372], ["Ga", 0.4927, 0.5218, 0.4229], ["In", 0.7064, 0.7095, 0.4236], ["As", 0.1033, 0.3772, 0.3819], ["As", 0.3835, 0.1279, 0.3777], ["As", 0.0969, 0.8781, 0.38], ["As", 0.3788, 0.6322, 0.3777], ["As", 0.6052, 0.3658, 0.3897], ["As", 0.8685, 0.1409, 0.384], ["As", 0.6156, 0.864, 0.3782], ["As", 0.8763, 0.6222, 0.3842], ["Ga", 0.993, 0.2479, 0.3393], ["In", 0.2441, 0.9961, 0.3388], ["Ga", 0.992, 0.7452, 0.3392], ["In", 0.245, 0.4965, 0.3395], ["Ga", 0.5014, 0.2526, 0.3389], ["In", 0.7535, 0.0005, 0.3402], ["Ga", 0.4987, 0.7486, 0.3363], ["In", 0.7447, 0.4901, 0.3424], ["As", 0.1151, 0.125, 0.2966], ["As", 0.385, 0.375, 0.2966], ["As", 0.1151, 0.625, 0.2966], ["As", 0.385, 0.875, 0.2966], ["As", 0.6151, 0.125, 0.2966], ["As", 0.885, 0.375, 0.2966], ["As", 0.6151, 0.625, 0.2966], ["As", 0.885, 0.875, 0.2966], ["Ga", 0.0, 0.0, 0.2543], ["In", 0.25, 0.25, 0.2543], ["Ga", 0.0, 0.5, 0.2543], ["In", 0.25, 0.75, 0.2543], ["Ga", 0.5, 0.0, 0.2543], ["In", 0.75, 0.25, 0.2543], ["Ga", 0.5, 0.5, 0.2543], ["In", 0.75, 0.75, 0.2543], ["As", 0.1151, 0.375, 0.2119], ["As", 0.385, 0.125, 0.2119], ["As", 0.1151, 0.875, 0.2119], ["As", 0.385, 0.625, 0.2119], ["As", 0.6151, 0.375, 0.2119], ["As", 0.885, 0.125, 0.2119], ["As", 0.6151, 0.875, 0.2119], ["As", 0.885, 0.625, 0.2119], ["Ga", 0.0, 0.25, 0.1695], ["In", 0.25, 0.0, 0.1695], ["Ga", 0.0, 0.75, 0.1695], ["In", 0.25, 0.5, 0.1695], ["Ga", 0.5, 0.25, 0.1695], ["In", 0.75, 0.0, 0.1695], ["Ga", 0.5, 0.75, 0.1695], ["In", 0.75, 0.5, 0.1695], ["As", 0.1151, 0.125, 0.1271], ["As", 0.385, 0.375, 0.1271], ["As", 0.1151, 0.625, 0.1271], ["As", 0.385, 0.875, 0.1271], ["As", 0.6151, 0.125, 0.1271], ["As", 0.885, 0.375, 0.1271], ["As", 0.6151, 0.625, 0.1271], ["As", 0.885, 0.875, 0.1271], ["Ga", 0.0031, 0.0034, 0.0831], ["In", 0.2469, 0.2513, 0.0854], ["Ga", 0.0045, 0.4965, 0.0866], ["In", 0.2562, 0.7484, 0.0825], ["Ga", 0.5, 0.999, 0.0857], ["In", 0.7533, 0.2483, 0.085], ["Ga", 0.5009, 0.5059, 0.0827], ["In", 0.7487, 0.7477, 0.0855], ["As", 0.1126, 0.3707, 0.0405], ["As", 0.3848, 0.1285, 0.0448], ["As", 0.1361, 0.8966, 0.0397], ["As", 0.4007, 0.6378, 0.0363], ["As", 0.6342, 0.3864, 0.0422], ["As", 0.8872, 0.129, 0.0397], ["As", 0.6054, 0.8665, 0.0438], ["As", 0.8901, 0.6197, 0.0469], ["Ga", 0.9947, 0.2577, 0.9943], ["In", 0.2876, 0.01, 0.9888], ["Ga", 0.0165, 0.7491, 0.0134], ["In", 0.2437, 0.5152, 0.0059], ["Ga", 0.511, 0.2554, 0.0081], ["In", 0.7287, 0.0083, 0.0053], ["Ga", 0.4992, 0.8004, 0.9824], ["In", 0.8039, 0.4694, 0.9987], ["O", 0.3709, 0.2282, 0.5635], ["O", 0.2044, 0.7823, 0.4715], ["O", 0.7494, 0.0009, 0.8598], ["O", 0.5647, 0.0647, 0.5471], ["O", 0.8514, 0.701, 0.8299], ["Zn", 0.4763, 0.6037, 0.5002], ["O", 0.7653, 0.6032, 0.9623], ["O", 0.1074, 0.6365, 0.9886], ["Si", 0.4536, 0.2356, 0.7471], ["O", 0.021, 0.8937, 0.6439], ["O", 0.6608, 0.8774, 0.5737], ["O", 0.9411, 0.0, 0.4681], ["O", 0.2023, 0.8193, 0.562], ["O", 0.8381, 0.7717, 0.5433], ["O", 0.3491, 0.7437, 0.8267], ["O", 0.5991, 0.1349, 0.9869], ["Si", 0.0365, 0.1192, 0.9214], ["O", 0.8854, 0.4175, 0.5397], ["Zn", 0.8606, 0.3339, 0.6836], ["O", 0.1931, 0.1574, 0.7418], ["O", 0.8139, 0.9856, 0.9529], ["Zn", 0.7795, 0.0943, 0.9085], ["Si", 0.9031, 0.0898, 0.5805], ["O", 0.1482, 0.7118, 0.8032], ["Zn", 0.5839, 0.3783, 0.707], ["Zn", 0.7698, 0.4996, 0.7538], ["O", 0.5398, 0.9293, 0.6684], ["O", 0.8298, 0.0414, 0.7678], ["O", 0.1552, 0.631, 0.5237], ["Si", 0.2909, 0.7958, 0.9223], ["O", 0.9402, 0.4771, 0.745], ["O", 0.2716, 0.6236, 0.5894], ["Zn", 0.4387, 0.1474, 0.5217], ["Si", 0.2594, 0.6419, 0.8179], ["O", 0.5108, 0.1678, 0.6218], ["O", 0.734, 0.255, 0.8331], ["O", 0.2486, 0.5708, 0.8596], ["Si", 0.1054, 0.768, 0.7625], ["O", 0.607, 0.4729, 0.9377], ["Si", 0.1898, 0.249, 0.8733], ["O", 0.6153, 0.0897, 0.9157], ["Si", 0.7859, 0.8913, 0.5564], ["O", 0.8625, 0.4239, 0.8676], ["Si", 0.5461, 0.9291, 0.5543], ["O", 0.5575, 0.6867, 0.9544], ["Zn", 0.7842, 0.57, 0.8545], ["O", 0.1692, 0.8773, 0.7465], ["O", 0.5763, 0.6254, 0.4514], ["Zn", 0.3494, 0.4224, 0.6658], ["O", 0.2257, 0.0086, 0.6083], ["Si", 0.3091, 0.5623, 0.9015], ["Si", 0.1119, 0.6845, 0.4827], ["O", 0.7791, 0.9785, 0.5188], ["O", 0.9038, 0.0528, 0.6799], ["O", 0.1192, 0.3557, 0.7636], ["Zn", 0.9467, 0.6214, 0.7164], ["O", 0.5324, 0.2947, 0.9018], ["O", 0.7674, 0.7975, 0.4716], ["Si", 0.1096, 0.6307, 0.9414], ["O", 0.7984, 0.1761, 0.4843], ["O", 0.5962, 0.7159, 0.6874], ["Zn", 0.2243, 0.003, 0.7206], ["O", 0.2746, 0.7876, 0.6431], ["O", 0.5359, 0.8728, 0.5115], ["Zn", 0.3049, 0.3943, 0.8095], ["O", 0.0845, 0.1738, 0.9618], ["Si", 0.6466, 0.8469, 0.6808], ["O", 0.4471, 0.3519, 0.8353], ["O", 0.0247, 0.9821, 0.9294], ["O", 0.1274, 0.0779, 0.6707], ["O", 0.2887, 0.5432, 0.7872], ["Zn", 0.3758, 0.8521, 0.4923], ["O", 0.0012, 0.1059, 0.6123], ["O", 0.1062, 0.5908, 0.4488], ["O", 0.4917, 0.1385, 0.8476], ["O", 0.7448, 0.8463, 0.6501], ["O", 0.9157, 0.3677, 0.9665], ["Zn", 0.1987, 0.5416, 0.716], ["O", 0.4461, 0.6592, 0.6352], ["O", 0.341, 0.3182, 0.7565], ["Si", 0.9169, 0.9022, 0.9398], ["O", 0.9984, 0.5817, 0.9214], ["O", 0.4267, 0.3789, 0.6192], ["O", 0.2599, 0.5668, 0.664], ["O", 0.9009, 0.6407, 0.6654], ["O", 0.333, 0.0237, 0.6761], ["Si", 0.5359, 0.0591, 0.9522], ["O", 0.3978, 0.4956, 0.464], ["Si", 0.8545, 0.7253, 0.4993], ["Si", 0.6055, 0.3766, 0.5234], ["O", 0.7586, 0.8461, 0.7907], ["Zn", 0.5798, 0.0051, 0.8716], ["Zn", 0.8015, 0.8477, 0.8553], ["O", 0.7355, 0.4291, 0.7057], ["O", 0.5259, 0.2841, 0.5012], ["O", 0.9711, 0.7985, 0.7711], ["O", 0.3641, 0.6842, 0.9115], ["Si", 0.4956, 0.3943, 0.9312], ["Zn", 0.5967, 0.3429, 0.8138], ["Zn", 0.4141, 0.8765, 0.6381], ["Zn", 0.2244, 0.0742, 0.4797], ["O", 0.3694, 0.7089, 0.5247], ["O", 0.3076, 0.9702, 0.8153], ["O", 0.9251, 0.3214, 0.8001], ["O", 0.2156, 0.5384, 0.9364], ["Si", 0.0068, 0.0311, 0.6518], ["O", 0.2212, 0.3761, 0.6996], ["O", 0.7377, 0.4575, 0.8083], ["Zn", 0.1493, 0.8539, 0.6134], ["O", 0.445, 0.3481, 0.9713], ["Zn", 0.9114, 0.1078, 0.729], ["Zn", 0.8915, 0.7955, 0.6522], ["O", 0.1304, 0.13, 0.8871], ["O", 0.1587, 0.7527, 0.9262], ["Zn", 0.6598, 0.9331, 0.4795], ["O", 0.8796, 0.8256, 0.9028], ["Si", 0.8516, 0.7434, 0.7853], ["O", 0.8444, 0.3862, 0.6344], ["Si", 0.8231, 0.3596, 0.8288], ["Si", 0.8724, 0.0721, 0.4992], ["Si", 0.2146, 0.2929, 0.737], ["O", 0.7981, 0.1734, 0.5886], ["O", 0.402, 0.0819, 0.9501], ["O", 0.4409, 0.9053, 0.5833], ["O", 0.2148, 0.2503, 0.8261], ["Si", 0.2461, 0.0852, 0.6455], ["O", 0.9392, 0.803, 0.9712], ["O", 0.341, 0.843, 0.9636], ["Zn", 0.5525, 0.4616, 0.5938], ["O", 0.3306, 0.0122, 0.5122], ["O", 0.4942, 0.8968, 0.8451], ["Zn", 0.26, 0.1171, 0.7976], ["O", 0.6345, 0.5518, 0.6328], ["Zn", 0.2947, 0.962, 0.5618], ["O", 0.7075, 0.4035, 0.4933], ["O", 0.9172, 0.1782, 0.9092], ["O", 0.4903, 0.5065, 0.6898], ["O", 0.6032, 0.054, 0.4472], ["Zn", 0.7903, 0.5324, 0.6508], ["Si", 0.8378, 0.4556, 0.499], ["Si", 0.4019, 0.2458, 0.6073], ["O", 0.646, 0.3328, 0.5666], ["Si", 0.2519, 0.6947, 0.5493], ["O", 0.868, 0.9561, 0.5859], ["O", 0.6274, 0.0262, 0.7837], ["Si", 0.4445, 0.251, 0.8686], ["O", 0.9861, 0.7408, 0.4878], ["Zn", 0.868, 0.6775, 0.9266], ["Zn", 0.6347, 0.1682, 0.5831], ["O", 0.3006, 0.8826, 0.8866], ["O", 0.4112, 0.1161, 0.7636], ["O", 0.1155, 0.3528, 0.8883], ["O", 0.1359, 0.0969, 0.4366], ["O", 0.8184, 0.5944, 0.4965], ["O", 0.7014, 0.6419, 0.8942], ["O", 0.2932, 0.2106, 0.6359], ["Zn", 0.7499, 0.1029, 0.8163], ["Zn", 0.4929, 0.0908, 0.6718], ["O", 0.1029, 0.6632, 0.7306], ["O", 0.4816, 0.234, 0.7008], ["O", 0.9423, 0.2661, 0.7256], ["O", 0.5662, 0.9278, 0.9615], ["O", 0.8115, 0.6578, 0.7523], ["O", 0.2952, 0.2266, 0.4732], ["Si", 0.3582, 0.8729, 0.8436], ["Si", 0.307, 0.6568, 0.6332], ["Zn", 0.4769, 0.0249, 0.8037], ["Si", 0.7229, 0.9518, 0.7628], ["Zn", 0.8272, 0.3426, 0.5821], ["Si", 0.6496, 0.6048, 0.936], ["O", 0.3848, 0.8981, 0.4386], ["O", 0.5637, 0.3061, 0.7617], ["O", 0.6919, 0.9013, 0.7215], ["O", 0.9104, 0.4219, 0.461], ["O", 0.4045, 0.4696, 0.9071], ["Si", 0.545, 0.6082, 0.6635], ["O", 0.538, 0.4926, 0.5371], ["Zn", 0.9716, 0.3855, 0.9106], ["O", 0.9508, 0.1056, 0.5367], ["Si", 0.9826, 0.3563, 0.7592], ["Zn", 0.3819, 0.3524, 0.4833], ["O", 0.3212, 0.246, 0.889]]}, "definitions": "The barrier for holes is the channel's valence edge less the insulator's, and that for electrons is the insulator's conduction edge less the channel's. By our own rule, the glass's valence edge passes over one filled level for every 20 anions, which in oxides usually puts it 0.2 to 0.7 eV under the highest, and with nitrogen can put it further. Its conduction edge passes over up to as many empty levels that are spread over fewer than ten atoms.", "run_times": ["r²SCAN and HSE06 on the channel's crystal in our DFT code (8 atoms): 279 s on 16 vCPUs (AMD EPYC).", "melt, quench and vibrations of the glass with PET-MAD, 6 runs (125 atoms): 3,108 to 3,259 s each on 4 vCPUs (AMD EPYC).", "r²SCAN relaxation of the glass in our DFT code, 6 runs (125 atoms): 172 to 608 s each on 16 vCPUs (AMD EPYC, Intel Xeon).", "levels of the glass in our DFT code, once with HSE06 and twice with dielectric-dependent PBE0, 6 runs (125 atoms): 510 to 662 s each on 16 vCPUs (AMD EPYC, Intel Xeon).", "melt and quench of the insulator on the channel with PET-MAD, 10 runs (270 atoms): 657 to 1,672 s each on 16 vCPUs (AMD EPYC, Intel Xeon).", "r²SCAN relaxation of the stack in our DFT code, 10 runs (270 atoms): 278 to 545 s each on 16 vCPUs (AMD EPYC, Intel Xeon)."]}